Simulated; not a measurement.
{"formula": "Zr6IrSn2", "space_group": "P-62m", "property": "electric field gradients and quadrupole couplings", "method": {"name": "r²SCAN", "program": "dft", "known_error": "These runs use's own PAW data, which differ from the ground state's."}, "notes": ["The gradients are for atoms at rest. Vzz is the tensor's principal value of largest size. A coupling is the size of eQVzz/h, for the isotope's tabulated quadrupole moment Q (Stone, IAEA, INDC(NDS)-0833, 2021). A site's number counts its element's sites in the structure's order.", "Spin–orbit coupling is left out, which can move the gradients at and beside Ir and Sn. In our tests it moved some heavy elements' by next to nothing, and Bi's in Bi₂Se₃ by over half."], "caution": "Some of these results are doubtful; see the notes after them.", "values": {"sites": {"Zr1": {"Vzz_1e21_V_per_m2": 5.4, "asymmetry": 0.71, "isotope": "91Zr", "quadrupole_coupling_size_MHz": 23.0, "highest_NQR_line_MHz": 6.39}, "Zr2": {"Vzz_1e21_V_per_m2": -4.2, "asymmetry": 0.69, "isotope": "91Zr", "quadrupole_coupling_size_MHz": 17.9, "highest_NQR_line_MHz": 4.98}, "Ir": {"Vzz_1e21_V_per_m2": 48.1, "asymmetry": 0.0, "Vzz_axis": "along c", "isotope": "191Ir", "quadrupole_coupling_size_MHz": 950, "highest_NQR_line_MHz": 475}, "Sn": {"Vzz_1e21_V_per_m2": 15.8, "asymmetry": 0.0}}}, "structure": {"cell": {"a": 8.024, "c": 3.556}, "sites": [["Zr", "3f", 0.3989, 0, 0], ["Zr", "3g", 0.7496, 0, 0.5], ["Ir", "1a", 0, 0, 0], ["Sn", "2d", "1/3", "2/3", 0.5]], "relaxed_in": "r²SCAN", "starting_structure": "a calculated one from the Alexandria database"}, "ground_state": {"method": "r²SCAN", "program": "dft", "energy_above_hull_meV_per_atom": 4, "magnetic_order": "none"}, "notes_on_the_results": {"notes": ["By Löwdin's projections in the DFT code, Ir's d orbitals hold 7.91 electrons, and dxy + dx²−y² − (dxz + dyz)/2 − dz² is +0.01, with z along the axis of Vzz. These counts move charge from anions to cations, so they compare only between sites with like neighbours, and to about 0.03 electron. A positive imbalance makes Vzz more positive, but uneven p orbitals, which aren't counted, often outweigh it.", "The gradient at Ir is less sure than the known error says.", "At Zr1, Zr2 and Sn, a coarser mesh of k-points may change the gradient by up to a quarter, or by 0.04 × 10²¹ V/m² where it is small."]}, "run_times": {"this_property": ["r²SCAN single point with electric field gradients (9 atoms, 2,300 k-points): 1.8 min on 4 vCPUs (Intel Xeon).", "r²SCAN single point with electric field gradients on a coarser k-mesh as a check (9 atoms, 1,152 k-points): 1.7 min on 4 vCPUs (Intel Xeon).", "r²SCAN single point (9 atoms, 504 k-points): 29 s on 4 vCPUs (AMD EPYC).", "Together these used 16 vCPU-minutes."]}}